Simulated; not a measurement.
{"formula": "C7H6BrCl", "space_group": "Pna2_1", "property": "spin–orbit splittings at the band edges", "method": {"name": "r²SCAN with spin–orbit coupling", "program": "dft", "known_error": "In our tests on 11 semiconductors with no atom heavier than tellurium, r²SCAN's split-off energies were typically 5% under the measured ones (in Carrier and Wei, arXiv:cond-mat/0403409), while its gaps are usually too narrow, and its spin splittings have had only one test against measurement (Sakano et al., arXiv:1205.3005)."}, "notes": ["The bands, and so the gap, were made self-consistent with spin–orbit coupling, with no atom moved.", "Coordinates of k are in the reciprocal axes of the conventional cell.", "The remaining notes are on the crystal's structure and ground state.", "In a crystal of molecules, the gap in r²SCAN+rVV10 was typically 35 to 45% narrower than by G₀W₀ in our tests."], "structure": {"cell": {"a": 9.464, "b": 17.8, "c": 4.261}, "sites": [["C", "4a", 0.052, 0.1136, 0], ["C", "4a", 0.0786, 0.6336, 0.0617], ["C", "4a", 0.1238, 0.5627, 0.9713], ["C", "4a", 0.1531, 0.698, 0.9829], ["C", "4a", 0.1791, 0.1205, 0.2024], ["C", "4a", 0.2253, 0.1909, 0.3028], ["C", "4a", 0.2452, 0.5566, 0.7902], ["H", "4a", 0.0345, 0.1633, 0.8572], ["H", "4a", 0.0547, 0.0637, 0.8523], ["H", "4a", 0.0651, 0.513, 0.0375], ["H", "4a", 0.117, 0.753, 0.0558], ["H", "4a", 0.1669, 0.2409, 0.2374], ["H", "4a", 0.2198, 0.0015, 0.2144], ["Br", "4a", 0.0932, 0.3577, 0.7893], ["Cl", "4a", 0.1093, 0.8961, 0.736]], "relaxed_in": "r²SCAN+rVV10", "starting_structure": "a measured one from the Crystallography Open Database"}, "values": {"r²SCAN_gap_without_the_coupling_eV": 3.76, "r²SCAN_gap_with_the_coupling_eV": 3.75, "valence_top_at": "zone-boundary point k = (0, 0, 0.5)", "conduction_bottom_at": "Γ", "valence_spin_splitting_meV": 0, "conduction_spin_splitting_meV": 0}, "ground_state": {"method": "r²SCAN+rVV10", "program": "dft", "energy_above_hull_meV_per_atom": 147, "magnetic_order": "none"}, "notes_on_the_results": {"notes": ["Without the coupling, neither edge is a threefold level that lies clear of the other bands, so no split-off energy is given.", "Spins at the valence edge: the band's two branches lie within 1 meV of each other. At the zone-boundary point k = (0, 0, 0.5) the level is fourfold, or nearly, so no one linear coefficient describes it.", "Spins at the conduction edge: the band's two branches lie within 1 meV of each other. At Γ the level is fourfold, or nearly, so no one linear coefficient describes it.", "The remaining notes are on the crystal's structure and ground state.", "Its volume ends 6% smaller than in the measured structure from which it began. The calculation leaves out thermal and zero-point expansion."]}, "run_times": {"this_property": ["r²SCAN single point (60 atoms, 16 k-points): 37 s on 4 vCPUs (Intel Xeon).", "r²SCAN single point (60 atoms, 72 k-points): 27 s on 16 vCPUs (AMD EPYC).", "r²SCAN single point with band energies, 3 runs (60 atoms, 16 k-points): from 18 s (bands at 32 k-points) to 23 s (bands at 13 k-points) on 16 vCPUs, summing to 60 s.", "r²SCAN+SOC single point with band energies (60 atoms, 16 k-points, with a search for the band edges over many further k-points): 2.4 min on 16 vCPUs (AMD EPYC).", "Together these used 64 vCPU-minutes."]}}